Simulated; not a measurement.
{"formula": "Ru2O5", "space_group": "C2/m", "property": "altermagnetism and spin splitting", "method": {"name": "r²SCAN", "program": "dft", "known_error": "Its classing of a given order agreed with a second analysis for all 137 antiferromagnets in our tests, so it is as sure as the calculated order and structure."}, "notes": ["These values belong to the calculated collinear order, which may well not be the real one, and another order would have others.", "The remaining notes are on the crystal's structure and ground state.", "r²SCAN can choose the wrong magnetic order, or give one to a crystal that really has none."], "caution": "The crystal's structure or ground state is in some doubt; see the notes after the results.", "values": {"is_altermagnet": false, "largest_spin_moment_within_a_sphere_μB": 1.05}, "structure": {"cell": {"a": 9.386, "b": 3.858, "c": 6.118, "beta": 128.14}, "sites": [["Ru", "4i", 0.087, 0, 0.8009], ["O", "2a", 0, 0, 0], ["O", "4i", 0.141, 0, 0.5435], ["O", "4i", 0.3558, 0, 0.1358]], "relaxed_in": "r²SCAN", "starting_structure": "a calculated one from the Open Quantum Materials Database"}, "ground_state": {"method": "r²SCAN", "program": "dft", "energy_above_hull_meV_per_atom": 91, "magnetic_order": "antiferromagnetic"}, "notes_on_the_results": {"notes": ["In the calculated order, spins are opposed in all of the Ru–Ru pairs at 2.97 Å and in all at 3.13 Å. The real crystal's pattern can be another.", "It isn't an altermagnet, since an inversion takes one spin's atoms to the other's, which makes the two spins' bands the same at every k-point. None of the orders that were searched is one.", "The remaining notes are on the crystal's structure and ground state.", "The crystal's relaxation began in space group P-1 with 7 atoms in the primitive cell, and ended within 0.03 Å of the higher symmetry of space group C2/m.", "The crystal lies 91 meV per atom above another structure of this formula, one from Alexandria in space group C2/c.", "Without a U, the gap in r²SCAN of a compound with moments on an open d shell can be several times too narrow.", "The ground state leaves out spin–orbit coupling, which is strong on Ru, and can change or remove the moments, and with them the order and any gap."]}}